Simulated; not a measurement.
{"formula": "Y5NbN6", "space_group": "C2/m", "property": "Bader charges", "method": {"name": "r²SCAN, with Bader's analysis of the density", "program": "our DFT code", "known_error": "In our tests on over 100 crystals, our DFT code's and VASP's mean charges of an element differed by 0.01 e in the median, and by about 0.3 e at most, in perchlorates, where our DFT code's match a calculation with all the electrons."}, "notes": ["A Bader charge is not an oxidation state: in a salt it's usually smaller, and in an alloy it also counts how the atoms share the space.", "Our own script averages the atoms' charges, and gives any maximum of the density on a bond between two like atoms of a non-metal or metalloid to those atoms.", "Electrons between the atoms, as in an electride, count as an atom's unless the density has a maximum there."], "values": {"mean_charges_e": {"Y": 1.88, "Nb": 2.11, "N": -1.92}, "mean_basin_volumes_Å3": {"Y": 12.9, "Nb": 11.8, "N": 14.7}}, "structure": {"cell": {"a": 5.866, "b": 10.145, "c": 5.861, "beta": 109.49}, "sites": [["Y", "2a", 0, 0, 0], ["Y", "4g", 0, 0.3342, 0], ["Y", "4h", 0, 0.1666, 0.5], ["Nb", "2d", 0, 0.5, 0.5], ["N", "4i", 0.2655, 0, 0.7397], ["N", "8j", 0.2357, 0.3434, 0.7366]], "relaxed_in": "r²SCAN", "starting_structure": "a calculated one from the Alexandria database"}, "ground_state": {"method": "r²SCAN", "program": "our DFT code", "energy_above_hull_meV_per_atom": 45, "magnetic_order": "none"}, "run_times": {"this_property": ["Our DFT code, r²SCAN single point with Bader charges (12 atoms, 576 k-points): 17 s on 16 vCPUs (Intel Xeon)."]}}